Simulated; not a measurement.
{"formula": "BaYCuSeS2", "space_group": "Cmcm", "property": "Seebeck coefficient against doping and temperature", "of": {"carriers": "holes"}, "method": {"name": "Boltzmann equation at a constant relaxation time, on r²SCAN's bands with spin–orbit coupling", "program": "The DFT code and BoltzTraP2 26.3.1", "known_error": "In our only tests with gaps over 1 eV in r²SCAN, on three oxides and TiCoSb, whose gaps reach 2.2 eV, it fell short of all 14 measured coefficients, typically by a third. Our checks add no k-points between the lines that a note describes, so a value can occasionally be off by several times what they show, above all where many bands cross near an edge, as in a supercell."}, "notes": ["Each mass is that of one parabolic band with as many holes and the same conductivity or Seebeck coefficient.", "The values without an axis are for grains of all orientations side by side.", "While one sign of carrier conducts, the coefficient depends on how the relaxation time changes with energy, and not on its length. The second set of values has scattering in proportion to the density of states, which in doped crystals missed measurements by more, nearly always falling short, and sometimes had the wrong sign.", "Doping only moves the Fermi level in the static crystal's bands, which is crude at 10²¹ per cm³. Phonon drag and polarons are left out, and whether the crystal can be so doped or so heated isn't calculated.", "The remaining notes are on the crystal's structure and ground state.", "r²SCAN puts Cu's and Ag's filled d levels too high, so such a compound's gap is typically 0.6 to 1.1 eV too narrow, and can close."], "structure": {"cell": {"a": 4.056, "b": 13.781, "c": 10.526}, "sites": [["Ba", "4c", 0, 0.2439, 0.25], ["Y", "4a", 0, 0, 0], ["Cu", "4c", 0, 0.532, 0.25], ["Se", "4c", 0, 0.9259, 0.25], ["S", "8f", 0, 0.3732, 0.5679]], "relaxed_in": "r²SCAN", "starting_structure": "a calculated one from the Open Quantum Materials Database"}, "values": {"net_doping_per_cm3": [1e+18, 1e+19, 1e+20, 1e+21], "seebeck_coefficient_microvolt_per_K": {"300 K": [503, 310, 152, 63], "600 K": [641, 444, 258, 106], "900 K": [705, 510, 316, 140]}, "seebeck_coefficient_with_scattering_by_density_of_states_microvolt_per_K": {"300 K": [425, 231, 67, 31], "600 K": [538, 341, 157, 46], "900 K": [601, 414, 222, 69]}, "seebeck_coefficient_by_axis_microvolt_per_K": {"a": {"300 K": [494, 300, 141, 61], "600 K": [629, 433, 248, 108], "900 K": [701, 506, 314, 145]}, "b": {"300 K": [490, 296, 128, 40], "600 K": [610, 413, 228, 118], "900 K": [692, 503, 312, 167]}, "c": {"300 K": [529, 336, 182, 68], "600 K": [667, 470, 280, 103], "900 K": [714, 517, 321, 129]}}, "conductivity_over_relaxation_time_1e18_per_ohm_m_s": {"300 K": [0.03, 0.3, 2.6, 19], "600 K": [0.023, 0.23, 2.2, 17], "900 K": [0.018, 0.18, 1.8, 15]}, "conductivity_over_relaxation_time_by_axis_1e18_per_ohm_m_s": {"a": {"300 K": [0.057, 0.56, 4.6, 29], "600 K": [0.039, 0.39, 3.6, 27], "900 K": [0.03, 0.3, 2.9, 23]}, "b": {"300 K": [0.0091, 0.089, 0.72, 2.8], "600 K": [0.0056, 0.055, 0.49, 3.0], "900 K": [0.0041, 0.04, 0.38, 3.0]}, "c": {"300 K": [0.025, 0.24, 2.4, 25], "600 K": [0.024, 0.24, 2.4, 22], "900 K": [0.021, 0.21, 2.0, 17]}}, "undoped_seebeck_coefficient_microvolt_per_K": {"600 K": -352, "900 K": -318}, "undoped_seebeck_coefficient_with_scattering_by_density_of_states_microvolt_per_K": {"600 K": -793, "900 K": -643}, "undoped_seebeck_coefficient_by_axis_microvolt_per_K": {"a": {"600 K": -373, "900 K": -351}, "b": {"600 K": -817, "900 K": -635}, "c": {"600 K": -16, "900 K": null}}, "undoped_conductivity_over_relaxation_time_1e18_per_ohm_m_s": {"600 K": 1.1e-05, "900 K": 0.0017}, "undoped_conductivity_over_relaxation_time_by_axis_1e18_per_ohm_m_s": {"a": {"600 K": 2e-05, "900 K": 0.0029}, "b": {"600 K": 5.4e-06, "900 K": 0.0008}, "c": {"600 K": 8.8e-06, "900 K": 0.0013}}, "undoped_carriers_of_each_sign_per_cm3": {"600 K": 170000000000000.0, "900 K": 2.8e+16}, "fermi_level_below_the_valence_band_top_eV": {"300 K": [-0.08, -0.02, 0.06, 0.2], "600 K": [-0.24, -0.12, 0.0, 0.18], "900 K": [-0.44, -0.26, -0.07, 0.15]}, "conductivity_mass_in_electron_masses": {"300 K": [0.93, 0.95, 1.1, 1.5], "600 K": [1.2, 1.2, 1.3, 1.6], "900 K": [1.5, 1.5, 1.6, 1.9]}, "seebeck_mass_in_electron_masses": {"300 K": [1.1, 1.1, 1.3, 2.1], "600 K": [1.6, 1.6, 1.7, 1.9], "900 K": [1.8, 1.8, 1.8, 1.8]}, "highest_power_factor_over_relaxation_time_1e10_W_per_m_K2_s": {"300 K": 8.7, "600 K": 21, "900 K": 30}, "doping_at_that_power_factor_per_cm3": {"300 K": 5e+20, "600 K": 6e+20, "900 K": 7e+20}, "seebeck_coefficient_at_that_power_factor_microvolt_per_K": {"300 K": 88, "600 K": 142, "900 K": 168}, "with_a_coefficient_of_at_least_100_microvolt_per_K": {"highest_power_factor_over_relaxation_time_1e10_W_per_m_K2_s": {"300 K": 8.4}, "doping_at_that_power_factor_per_cm3": {"300 K": 4e+20}, "seebeck_coefficient_at_that_power_factor_microvolt_per_K": {"300 K": 101}}, "gap_of_these_bands_eV": 1.34}, "ground_state": {"method": "r²SCAN", "program": "dft", "energy_above_hull_meV_per_atom": 21, "magnetic_order": "none"}, "notes_on_the_results": {"notes": ["The bands have a gap of 1.34 eV, against a gap of 1.35 eV without spin–orbit coupling.", "Within 0.3 eV of their top, the valence bands have maxima at Γ (one valley), at Γ (one valley, 0.10 eV lower) and at Γ (one valley, 0.28 eV lower).", "The sums count the calculated bands' states within 1.2 eV of the band edges, with BoltzTraP2's limit on the Fermi function's argument (fd._FD_XMAX) set to 60. For the second set, our script finds the mean squared velocity at each energy in bins of 0.005 meV, on up to eight randomly shifted k-meshes.", "BoltzTraP2 interpolated the bands from 373 k-points that symmetry leaves distinct, and misses further points near the edges by about 1 meV. The crystal's lattice planes lie up to 10.5 Å apart, so each k-point near a band edge was put on a line of 12 across the zone, at right angles to those planes. As a check, the sums were repeated with lines of half as many, and with a Fourier series that is smoother from one line to the next, each time with other random shifts. That changes the given tables of Seebeck coefficients and conductivities by 4% or less, with a coefficient's size taken as at least 86 μV/K and at most 500. Any that it changes by over 5%, or doesn't give, is null, as is an axis's coefficient wherever its conductivity is. So is any mass or power factor that rests on one, or itself changes by over 10%, or whose best doping isn't settled.", "The undoped values hang on the gap, and the coefficient above all on the assumption that electrons and holes have the same relaxation time. At 600 and 900 K they hold only for a perfect crystal, since a real one's defects can outnumber so few carriers. At 300 K so few carriers cross the gap that they aren't given.", "The highest power factor is sought among the dopings of 10¹⁷ to 10²¹ per cm³ that give the coefficient the carriers' own sign, and leave the Fermi level within 0.5 eV of the gap. At 300 K its coefficient is under 100 μV/K in size, so the carriers' own conduction of heat would leave a poor thermoelectric."]}, "run_times": {"this_property": ["r²SCAN+SOC single point with band energies, 3 runs (12 atoms, 48 k-points): from 15 s (bands at 34 k-points) to 48 s (bands at 77 k-points) on 16 vCPUs, summing to 88 s.", "r²SCAN+SOC single point with band energies (12 atoms, 48 k-points, bands at 210 k-points): 2.4 min on 16 vCPUs (Intel Xeon).", "BoltzTraP2, band interpolation and Boltzmann transport, 3 runs (12 atoms, 10 bands): from 10 s to 13 s (both of those: 373 irreducible k-points) on 4 vCPUs (AMD EPYC), summing to 33 s.", "BoltzTraP2, band interpolation and search for valleys (12 atoms, 10 bands, 169 irreducible k-points): 3 s on 4 vCPUs (AMD EPYC).", "Together these used 63 vCPU-minutes."]}}